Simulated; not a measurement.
{"formula": "CsLuCdTe3", "space_group": "Cmcm", "property": "spin–orbit splittings at the band edges", "method": {"name": "r²SCAN with spin–orbit coupling", "program": "dft", "known_error": "In our tests on 11 semiconductors with no atom heavier than tellurium, r²SCAN's split-off energies were typically 5% under the measured ones (in Carrier and Wei, arXiv:cond-mat/0403409), while its gaps are usually too narrow, and its spin splittings have had only one test against measurement (Sakano et al., arXiv:1205.3005)."}, "notes": ["The bands, and so the gap, were made self-consistent with spin–orbit coupling, with no atom moved.", "The crystal has an inversion, which with time reversal keeps every level twofold, so no band's spins are split.", "Coordinates of k are in the reciprocal axes of the conventional cell.", "The remaining notes are on the crystal's structure and ground state.", "The gap in r²SCAN+rVV10 is typically 20 to 30% too narrow, by our tests.", "With spin–orbit coupling a gap in r²SCAN+rVV10 is usually too narrow, so it needn't be nearer the real one than the gap without."], "caution": "Some of these results are doubtful; see the notes after them.", "structure": {"cell": {"a": 4.438, "b": 16.738, "c": 11.662}, "sites": [["Cs", "4c", 0, 0.2507, 0.25], ["Lu", "4a", 0, 0, 0], ["Cd", "4c", 0, 0.5422, 0.25], ["Te", "4c", 0, 0.9365, 0.25], ["Te", "8f", 0, 0.3771, 0.5419]], "relaxed_in": "r²SCAN+rVV10", "starting_structure": "a measured one from the Crystallography Open Database"}, "values": {"r²SCAN_gap_without_the_coupling_eV": 1.85, "r²SCAN_gap_with_the_coupling_eV": 1.6, "valence_top_at": "Γ", "conduction_bottom_at": "zone-boundary point k = (0, 1, 0)", "valence_spin_splitting_meV": 0, "valence_spin_splitting_coefficient_α_eV_Å": 0, "conduction_spin_splitting_meV": 0, "conduction_spin_splitting_coefficient_α_eV_Å": 0}, "ground_state": {"method": "r²SCAN+rVV10", "program": "dft", "energy_above_hull_meV_per_atom": 0, "magnetic_order": "none"}, "notes_on_the_results": {"notes": ["Without the coupling, the valence edge at Γ has three levels within 359 meV. With it, the second pair of levels there lies 214 meV lower than the first, and the third 590 meV lower. The closest fit to one threefold level has a split-off energy of 397 meV. That doesn't count as a value, since levels so far apart may be unrelated, and fit by chance.", "Without the coupling, the conduction edge isn't a threefold level that lies clear of the other bands, so it gets no split-off energy."]}, "run_times": {"this_property": ["r²SCAN single point, 2 runs (12 atoms): 19 s (120 k-points) and 22 s (24 k-points) on 4 vCPUs.", "r²SCAN single point with band energies, 2 runs (12 atoms, 24 k-points): 30 s (bands at 8 k-points) and 33 s (bands at 48 k-points) on 4 vCPUs (Intel Xeon Platinum 8488C).", "r²SCAN+SOC single point with band energies (12 atoms, 24 k-points, with a search for the band edges over many further k-points): 31 s on 16 vCPUs (AMD EPYC).", "Together these used 15 vCPU-minutes."]}}